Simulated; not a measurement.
{"formula": "Cs2Sm2ZrS6", "space_group": "C2/m", "property": "effective masses", "method": {"name": "r²SCAN+rVV10 without spin–orbit coupling or phonons, as the bare bands' conductivity masses, averaged over each edge's carriers at 300 K", "program": "Our DFT code and BoltzTraP2 26.3.1", "known_error": "We have no test with 4f electrons in the core, and in our tests against HSE06 with spin–orbit coupling, r²SCAN's mean masses were 8% off for the electrons of 12 semiconductors and 13% off for the holes of nine, which were mostly too light."}, "notes": ["A carrier's mass is the harmonic mean over directions.", "The distance to the next band is the least at one k-point, among the states within 0.1 eV of the edge.", "Real 4f levels, which are left out, can lie within the gap, and then take the place of a band edge.", "Coordinates of k are in the reciprocal axes of the conventional cell.", "The remaining notes are on the crystal's structure and ground state.", "Sm is calculated as trivalent, with its 4f electrons held in the core, so their moment and levels are left out. Its PAW file is pslibrary's, regenerated with an added f projector that was set by agreement with VASP.", "Sm's empty 4f level may really lie below the conduction band, and narrow the gap.", "The gap in r²SCAN+rVV10 is usually too narrow, unless a real 4f level lies inside it."], "values": {"electron_mass_mₑ": 0.72, "electron_masses_by_direction_mₑ": {"along b": 0.41, "at 19° from [101]": 0.84, "at 7° from [10−1]": 1.9}, "electron_density_of_states_mass_mₑ": 0.86, "effective_density_of_conduction_states_at_300_K_per_cm3": 2e+19, "conduction_bottom_at": "zone-boundary point k = (0, 1, 0)", "distance_to_the_next_conduction_band_eV": 0.37, "hole_mass_mₑ": 0.94, "hole_masses_by_direction_mₑ": {"along b": 0.62, "along a": 0.65, "normal to the ab plane": 27}, "hole_density_of_states_mass_mₑ": 2.1, "effective_density_of_valence_states_at_300_K_per_cm3": 7.8e+19, "valence_top_at": "Γ", "distance_to_the_next_valence_band_eV": 0.0}, "structure": {"cell": {"a": 6.923, "b": 11.907, "c": 8.498, "beta": 106.3}, "sites": [["Cs", "4g", 0, 0.1705, 0], ["Sm", "4h", 0, 0.3335, 0.5], ["Zr", "2c", 0, 0, 0.5], ["S", "4i", 0.2484, 0, 0.3211], ["S", "8j", 0.2184, 0.1557, 0.6801]], "relaxed_in": "r²SCAN+rVV10", "starting_structure": "a calculated one from the Alexandria database"}, "ground_state": {"method": "r²SCAN+rVV10", "program": "our DFT code", "energy_above_hull_meV_per_atom": 17, "magnetic_order_without_4f_moments": "none"}, "run_times": {"this_property": ["Our DFT code, r²SCAN+rVV10 single point with band energies, 5 runs (11 atoms, 30 k-points): from 15 s (bands at 55 k-points) to 79 s (bands at 320 k-points) on 16 vCPUs (Intel Xeon), summing to 3.0 min.", "Our DFT code, r²SCAN+rVV10 single point with band energies, 2 runs (11 atoms, 30 k-points): 16 s (bands at 9 k-points) and 18 s (bands at 1 k-point) on 4 vCPUs (Intel Xeon).", "BoltzTraP2, band interpolation and Boltzmann transport (11 atoms, 6 bands, 577 irreducible k-points): 27 s on 4 vCPUs (AMD EPYC).", "Together these used 52 vCPU-minutes."]}}